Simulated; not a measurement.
{"material": "amorphous SiO₂/largely crystalline HfO₂ with an oxide layer of 75% Dy and 25% Ta", "family": "dipole layers between amorphous silica and largely crystalline hafnia", "design": {"dopant": "Dy", "codopant": "Ta", "share": 25}, "added_cations_1e14_per_cm2": {"Dy": 5.44, "Ta": 1.81}, "method": "Learned potentials made this structure. NEP89 quenched the two films, and PET-MAD relaxed them, and then, with every mass set to 25 u, melted the middle of the stack at 5000 K, held it at 3200 K for 4.5 ps, cooled it to 1400 K in 9 ps and then to 100 K, and relaxed it. r²SCAN in our DFT code at 500 eV (PAW, Γ point, dipole correction) then relaxed it for up to 12 steps, towards 0.12 eV/Å. Atoms tagged 0 stayed where the potentials put them, and those tagged 2 moved as one body. The undoped stacks' and crystalline oxides' values were calculated beforehand in our DFT code, with the same PAW files. A threshold shift is the vacuum step of a blank, which is the same stack with a layer of HfO₂, less this stack's. The learned potential is poor for open 4f shells, so it melted Y in place of Dy, and only the DFT relaxation tells the two apart. There Dy is trivalent, with its 4f electrons held in the core, so their levels are left out of the gap.", "check_against_measurements": "This method missed its check: for six elements, differences between mean shifts were 0.32 V off, where 0.25 was allowed and predicting no change gives 0.44. That supports a large change's direction, and not its size. The other quantities are unchecked. Measured with Dy alone, in other stacks: about −0.25 V from a 1 nm cap, of which an unknown share reached the interface (Van Elshocht et al., Journal of Vacuum Science and Technology B 27, 209, 2009).", "limits": "There is no silicon channel, gate metal or fixed charge, and the layer was put at the interface by hand. The potentials have no explicit long-range electrostatics. PET-MAD's energies favour large dipoles more than r²SCAN's do, so it probably exaggerates differences between layers. The slab's free faces can set its gap. The melt's height is fixed by an assumed volume for each oxide, which the added thickness mostly repeats.", "note": "This is one small glass. Its step scatters from glass to glass by 0.6 to 1.2 V, depending on the layer, so only the mean of many is a prediction. A state's shares are as our DFT code divides it among the atoms, and another division would give other shares.", "caution": "Some of these results are doubtful; see the notes after them.", "zero_of_the_shifts": "The blank only adds HfO₂ to HfO₂, which should shift nothing, yet its vacuum step lies 0.26 ± 0.05 V from that of the stack with no layer, for an unknown cause. So the zero of these shifts is unsure by about that much, and those from the blank were mostly more negative than the measured ones.", "threshold_shift_of_all_cells_V": {"mean": -0.302, "standard_error": 0.072, "cells": 127, "mean_from_the_stack_with_no_layer": -0.039}, "r2SCAN": {"vacuum_step_hafnia_less_silica_eV": 0.173, "slab_gap_eV": 3.436, "highest_filled_state_shares": {"O": 0.95, "Si": 0.0, "Hf": 0.04, "Dy": 0.0, "Ta": 0.01}, "lowest_empty_state_shares": {"O": 0.7, "Si": 0.26, "Hf": 0.0, "Dy": 0.03, "Ta": 0.0}, "threshold_shift_V": -1.228, "largest_force_left_eV_per_angstrom": 0.062, "dopants": {"Dy": {"effective_coordination_number": 4.84, "oxygen_bond_angstrom": 2.214, "share_of_its_oxygens_on_Si": 0.33, "share_of_its_oxygens_on_Hf": 0.52}, "Ta": {"effective_coordination_number": 5.48, "oxygen_bond_angstrom": 1.972, "share_of_its_oxygens_on_Si": 0.17, "share_of_its_oxygens_on_Hf": 0.75}}, "Si_O_Si_bridges": 44, "oxygens_on_one_Si": 8, "O_O_bonds": 0}, "structure_from_the_learned_potentials": {"cell_angstrom": [10.5, 10.5, 29.0], "elements": "O Si O O O Si Si Si Si O O Si O O Si O O Si O O O Si O O O O O Si Si Si O O O O O Si O Si O Si O O O Si Si O O O Si Si O O Si O Si O O O O O O Si O O Si O O O O O O Si Hf O O Hf O Hf O Hf O O Hf O Hf O O O O O Hf Hf Hf O O Hf O O O Hf O Hf O Hf O O O O Hf Hf Hf Hf O Hf O O O Hf O O O O O Hf O Hf O O O O Hf O O O O Hf O O O O O Hf O O O O O O O Dy Ta Dy Dy Dy Ta O O O Dy Dy O O O O O O", "tags": "0001011010000111101011011110001101000101110000011001111010000110010101112222112111222211111122212211222211112211122221122121221111122111212222111111111111111111111111", "positions_angstrom": [[9.705, 2.914, 5.083], [5.353, 4.503, 6.494], [2.316, 9.972, 5.608], [5.808, 3.787, 10.407], [0.91, 6.389, 7.423], [7.894, 5.656, 15.606], [5.966, 0.173, 11.382], [0.956, 6.766, 5.824], [2.806, 7.279, 11.326], [6.154, 0.969, 7.689], [7.594, 1.298, 5.521], [10.492, 2.656, 8.233], [0.578, 3.699, 7.138], [8.241, 8.306, 10.281], [4.624, 2.702, 10.66], [1.971, 7.288, 9.913], [1.611, 10.131, 10.265], [9.18, 1.547, 5.859], [5.451, 10.172, 9.904], [6.654, 5.392, 6.114], [8.433, 4.057, 11.804], [1.229, 9.8, 11.833], [1.204, 1.643, 8.611], [1.798, 0.39, 12.829], [6.357, 5.208, 15.978], [5.358, 9.752, 12.553], [9.296, 5.896, 10.037], [7.882, 5.614, 7.12], [3.874, 9.891, 6.144], [2.011, 6.292, 8.609], [7.83, 7.261, 15.829], [6.664, 6.215, 9.928], [5.508, 2.968, 5.977], [2.096, 8.434, 12.218], [10.183, 0.298, 5.51], [0.75, 9.684, 6.073], [4.953, 0.424, 5.441], [8.109, 6.903, 9.464], [9.308, 1.839, 7.458], [2.063, 4.492, 10.96], [9.639, 0.032, 9.543], [3.282, 3.43, 11.292], [0.666, 5.363, 5.001], [6.073, 1.426, 6.123], [3.725, 6.947, 6.306], [9.153, 5.271, 6.275], [5.13, 4.514, 8.115], [2.098, 4.831, 9.36], [9.579, 4.387, 10.712], [10.303, 4.247, 5.816], [4.221, 5.457, 5.849], [9.758, 3.318, 9.507], [0.707, 0.116, 9.026], [8.255, 3.009, 14.371], [6.292, 4.752, 9.229], [3.804, 10.355, 7.708], [8.131, 5.565, 13.963], [2.442, 7.147, 5.37], [4.506, 8.368, 6.069], [0.769, 9.697, 7.706], [0.193, 8.203, 5.607], [8.904, 9.763, 10.768], [5.286, 1.633, 11.69], [7.91, 7.113, 7.77], [4.909, 0.551, 8.658], [4.392, 7.198, 11.511], [7.689, 4.542, 8.341], [4.249, 1.901, 9.311], [3.37, 6.848, 7.903], [2.456, 5.749, 11.951], [10.097, 9.52, 11.853], [7.702, 4.093, 13.316], [0.913, 6.517, 23.56], [0.905, 2.515, 21.992], [0.913, 5.04, 22.177], [4.411, 1.263, 23.573], [2.585, 9.211, 20.383], [1.27, 8.48, 16.612], [2.663, 5.366, 23.993], [0.809, 10.022, 19.631], [2.832, 3.746, 20.267], [7.809, 8.931, 13.673], [6.161, 3.926, 22.466], [6.163, 0.114, 23.999], [0.91, 1.26, 23.572], [7.909, 10.293, 22.178], [6.303, 1.269, 19.818], [2.43, 1.27, 19.543], [7.943, 6.435, 18.247], [6.757, 9.442, 16.535], [4.519, 5.363, 19.665], [4.381, 2.142, 19.949], [7.912, 6.516, 23.563], [4.408, 7.764, 21.985], [0.911, 10.295, 22.171], [8.646, 2.243, 16.291], [2.66, 2.556, 23.947], [7.906, 2.516, 21.987], [4.492, 9.914, 18.33], [2.295, 4.803, 16.932], [6.164, 7.806, 23.94], [7.911, 1.264, 23.571], [4.412, 10.291, 22.184], [2.661, 3.924, 22.471], [4.71, 7.141, 18.305], [4.671, 2.021, 17.937], [4.046, 4.677, 17.797], [6.715, 1.955, 16.402], [6.161, 9.178, 22.468], [9.66, 9.18, 22.457], [6.227, 0.547, 17.866], [1.02, 2.841, 19.372], [10.127, 8.504, 15.577], [4.412, 6.511, 23.568], [2.655, 7.809, 23.938], [9.654, 2.56, 23.949], [7.907, 7.766, 21.978], [0.952, 6.701, 20.032], [2.954, 6.534, 20.149], [9.662, 5.371, 23.991], [4.411, 5.04, 22.177], [2.765, 9.486, 15.726], [9.662, 7.811, 23.928], [4.395, 8.441, 19.736], [4.408, 2.512, 21.988], [2.66, 9.177, 22.463], [0.922, 8.005, 18.615], [1.829, 2.873, 17.436], [9.012, 0.488, 15.477], [6.115, 6.397, 20.331], [7.728, 7.467, 19.956], [9.663, 0.116, 23.988], [6.162, 5.364, 23.991], [0.794, 5.066, 18.647], [6.067, 4.203, 13.199], [8.359, 2.067, 19.736], [2.657, 0.114, 23.992], [9.452, 6.207, 20.142], [7.911, 5.043, 22.175], [0.914, 7.765, 21.974], [6.158, 2.557, 23.942], [9.66, 3.928, 22.472], [5.546, 3.761, 20.297], [6.29, 9.001, 20.266], [9.728, 3.693, 20.326], [3.947, 1.521, 15.302], [1.012, 10.296, 17.672], [7.605, 3.786, 18.9], [9.756, 2.929, 17.974], [5.059, 3.323, 16.163], [9.074, 4.873, 18.598], [4.234, 5.321, 13.485], [5.669, 7.382, 16.414], [3.57, 10.456, 13.965], [8.384, 9.203, 15.378], [1.943, 6.65, 16.377], [5.1, 7.161, 14.251], [9.659, 9.001, 20.353], [2.881, 0.854, 17.184], [6.294, 7.762, 12.619], [8.205, 0.878, 18.111], [7.604, 0.091, 11.307], [0.547, 4.229, 11.427], [10.26, 1.22, 19.918], [8.948, 4.762, 16.486], [3.315, 4.449, 15.191]]}, "structure_after_r2SCAN": {"cell_angstrom": [10.5, 10.5, 29.0], "elements": "O Si O O O Si Si Si Si O O Si O O Si O O Si O O O Si O O O O O Si Si Si O O O O O Si O Si O Si O O O Si Si O O O Si Si O O Si O Si O O O O O O Si O O Si O O O O O O Si Hf O O Hf O Hf O Hf O O Hf O Hf O O O O O Hf Hf Hf O O Hf O O O Hf O Hf O Hf O O O O Hf Hf Hf Hf O Hf O O O Hf O O O O O Hf O Hf O O O O Hf O O O O Hf O O O O O Hf O O O O O O O Dy Ta Dy Dy Dy Ta O O O Dy Dy O O O O O O", "tags": "0001011010000111101011011110001101000101110000011001111010000110010101112222112111222211111122212211222211112211122221122121221111122111212222111111111111111111111111", "positions_angstrom": [[9.705, 2.914, 5.083], [5.353, 4.503, 6.494], [2.316, 9.972, 5.608], [5.798, 3.76, 10.38], [0.91, 6.389, 7.423], [7.983, 5.636, 15.326], [6.034, 0.145, 11.32], [0.956, 6.766, 5.824], [2.798, 7.286, 11.251], [6.154, 0.969, 7.689], [7.594, 1.298, 5.521], [10.492, 2.656, 8.233], [0.578, 3.699, 7.138], [8.258, 8.331, 10.255], [4.623, 2.675, 10.668], [1.897, 7.301, 9.878], [1.67, 10.123, 10.221], [9.18, 1.547, 5.859], [5.493, 10.149, 9.851], [6.654, 5.392, 6.114], [8.351, 4.027, 11.584], [1.281, 9.82, 11.794], [1.204, 1.643, 8.611], [1.867, 0.42, 12.755], [6.461, 5.186, 15.726], [5.484, 9.625, 12.416], [9.349, 5.931, 9.989], [7.882, 5.614, 7.12], [3.874, 9.891, 6.144], [2.011, 6.292, 8.609], [7.947, 7.245, 15.474], [6.712, 6.205, 9.951], [5.508, 2.968, 5.977], [2.151, 8.451, 12.168], [10.183, 0.298, 5.51], [0.75, 9.684, 6.073], [4.953, 0.424, 5.441], [8.144, 6.926, 9.451], [9.308, 1.839, 7.458], [2.056, 4.491, 10.945], [9.671, 0.035, 9.532], [3.294, 3.447, 11.279], [0.666, 5.363, 5.001], [6.073, 1.426, 6.123], [3.725, 6.947, 6.306], [9.153, 5.271, 6.275], [5.13, 4.514, 8.115], [2.109, 4.831, 9.344], [9.589, 4.411, 10.65], [10.303, 4.247, 5.816], [4.221, 5.457, 5.849], [9.765, 3.345, 9.46], [0.727, 0.115, 9.025], [8.327, 2.968, 14.089], [6.299, 4.746, 9.236], [3.804, 10.355, 7.708], [8.097, 5.538, 13.657], [2.442, 7.147, 5.37], [4.506, 8.368, 6.069], [0.769, 9.697, 7.706], [0.193, 8.203, 5.607], [8.939, 9.782, 10.775], [5.277, 1.566, 11.662], [7.91, 7.113, 7.77], [4.909, 0.551, 8.658], [4.382, 7.17, 11.303], [7.689, 4.542, 8.341], [4.237, 1.887, 9.31], [3.37, 6.848, 7.903], [2.427, 5.773, 11.898], [10.161, 9.535, 11.815], [7.666, 4.036, 13.109], [1.029, 6.4, 23.146], [1.021, 2.398, 21.577], [1.029, 4.923, 21.762], [4.527, 1.146, 23.158], [2.695, 9.065, 19.964], [1.381, 8.317, 16.215], [2.778, 5.25, 23.578], [0.919, 9.897, 19.217], [2.958, 3.604, 19.868], [7.945, 8.817, 13.236], [6.276, 3.81, 22.052], [6.279, -0.002, 23.584], [1.025, 1.143, 23.157], [8.025, 10.177, 21.763], [6.436, 1.15, 19.434], [2.535, 1.119, 19.159], [8.047, 6.337, 17.841], [6.898, 9.403, 16.11], [4.609, 5.226, 19.283], [4.506, 1.998, 19.571], [8.027, 6.399, 23.148], [4.524, 7.647, 21.57], [1.027, 10.178, 21.756], [8.761, 2.115, 15.956], [2.776, 2.44, 23.532], [8.022, 2.4, 21.572], [4.641, 9.788, 17.941], [2.349, 4.654, 16.584], [6.279, 7.689, 23.525], [8.026, 1.148, 23.156], [4.528, 10.174, 21.769], [2.777, 3.808, 22.056], [4.729, 7.008, 17.908], [4.787, 1.909, 17.577], [4.111, 4.55, 17.42], [6.823, 1.857, 16.032], [6.277, 9.061, 22.053], [9.776, 9.064, 22.042], [6.345, 0.456, 17.475], [1.135, 2.706, 18.995], [10.265, 8.45, 15.124], [4.528, 6.394, 23.153], [2.771, 7.692, 23.523], [9.769, 2.444, 23.534], [8.023, 7.649, 21.563], [1.064, 6.584, 19.656], [3.043, 6.382, 19.79], [9.778, 5.254, 23.576], [4.526, 4.923, 21.762], [2.957, 9.285, 15.444], [9.777, 7.695, 23.513], [4.513, 8.295, 19.356], [4.524, 2.396, 21.573], [2.776, 9.06, 22.048], [1.05, 7.844, 18.194], [1.966, 2.716, 17.076], [9.127, 0.418, 15.036], [6.195, 6.303, 19.894], [7.843, 7.345, 19.555], [9.778, -0.0, 23.574], [6.277, 5.248, 23.576], [0.913, 4.94, 18.276], [6.032, 4.082, 13.058], [8.459, 1.963, 19.364], [2.772, -0.002, 23.577], [9.559, 6.076, 19.734], [8.026, 4.927, 21.76], [1.029, 7.649, 21.559], [6.274, 2.44, 23.527], [9.775, 3.812, 22.057], [5.674, 3.632, 19.883], [6.418, 8.881, 19.844], [9.824, 3.572, 19.91], [4.107, 1.369, 15.021], [1.104, 10.148, 17.261], [7.744, 3.644, 18.423], [9.926, 2.855, 17.536], [5.168, 3.228, 15.836], [9.21, 4.767, 18.187], [4.24, 5.278, 13.312], [5.79, 7.393, 16.116], [3.701, 10.314, 13.728], [8.519, 9.13, 14.946], [1.967, 6.466, 15.892], [5.159, 7.098, 14.016], [9.779, 8.867, 19.929], [3.004, 0.703, 16.854], [6.37, 7.597, 12.375], [8.333, 0.797, 17.703], [7.66, 0.192, 11.211], [0.536, 4.221, 11.395], [10.36, 1.101, 19.488], [9.129, 4.776, 16.102], [3.364, 4.231, 14.862]]}, "notes_on_the_results": {"known_limit": "Where our DFT code holds a lanthanide's 4f shell in the core, it uses pslibrary's PAW files with an added f projector. That projector was set by agreement with VASP, so a repeat in VASP isn't wholly independent. "}, "run_times": ["melt and quench of 2 cells with the learned potential PET-MAD, 64 runs (166 atoms): 2,088 to 6,981 s each on 4 vCPUs (AMD EPYC, Intel Xeon).", "r²SCAN relaxation in our DFT code, 127 runs (166 atoms): 126 to 1,321 s each on 16 vCPUs (AMD EPYC, Intel Xeon).", "HSE06 single point in our DFT code, 4 runs (166 atoms): 553 to 970 s each on 16 vCPUs (AMD EPYC, Intel Xeon)."]}